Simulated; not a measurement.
{"property": "how strain changes a hop's barrier", "host": "rhombohedral LaAlO3", "formula": "LaAlO3", "defect": "an interstitial Si", "symbol": "Si_i", "method": "Plane-wave PAW DFT, in a supercell of 160 sites with one k-point away from Γ, Gaussian smearing of 0.01 eV and no symmetry, at 0 K and without vibrations, dispersion or spin–orbit coupling. The starts are the lowest form and the highest saddle of the lowest path for long-range travel that a search with elastic bands had found in r²SCAN, without strain and with an older build. r²SCAN relaxed the atoms to 0.005 eV/Å without strain, and to 0.01 at each strain of the series. The saddle, to twice those forces, came from a minimum-mode search that tested its curvature and order once but not its ends, and was mostly followed by relaxations across that mode and our own Newton steps along it. HSE06 and PBEsol each moved the atoms again, without strain. Each method has its own lattice and elastic constants, and its cutoff's middle is 570 eV in r²SCAN, 510 eV in HSE06 and 510 eV in PBEsol. Each relaxed cell was searched for lower electronic states. A strained one starts from the unstrained structure and magnetic order, so another form may come lower under strain. Dipoles come from the stress less the perfect supercell's, averaged over the defect's own symmetry. Charged formation energies have Kumagai and Oba's correction, with r²SCAN's static permittivity and its slope in the strain. Their dipoles take the band edge's own slope, in place of the program's estimated offset. A barrier is a plain difference of energies.", "known_error": "This kind missed its check against measurements. The main methods missed five measured migration volumes, all small, by 93% of their mean size on average. Only one was in a host with a gap, germanium, where r²SCAN has the right sign but over twice the size. No saddle's anisotropy was checked. A migration volume can depend on the supercell's size, mostly in oxides and Ge. In r²SCAN a larger supercell changed 13 of 77 migration volumes by over 10% and 0.5 Å³, with a median of 19% among those. Ten of them were among the 32 in oxides, and two among the five in Ge.", "definitions": "Strain and stress are positive in tension. The conventional cell's a lies along x and its b in the plane of x and y, and tensors are listed as xx, yy, zz, yz, xz and xy. The elastic dipole is minus the formation energy's slope in the strain, with the atoms' chemical potentials fixed. The relaxation volume is that energy's slope in the pressure, where 1 Å³ is 6.24 meV/GPa. It's the crystal's change of volume at a fixed number of sites. An atom's listed neighbours are only its nearest, and may leave out bonds that are over about a tenth longer. A charged defect's values depend on where its electrons go, and have the Fermi level tied to the valence band's top unless they name the conduction band. Where a strain splits either edge, dipoles and slopes take its mean. The barrier is the saddle's energy over the lowest form's, which needn't lie beside it, and leaves out the defect's formation. The migration dipole is the saddle's less the mean over the lowest form's orientations, and a positive migration volume means that pressure raises the barrier. Under biaxial strain the crystal is a film on the named plane with a free face, and under uniaxial stress a bar along the named direction with free sides, both by linear elasticity. Slopes are for the printed orientation under each equivalent plane or direction. The series takes at each sign the one that lowers the energy most, as if the defect could turn, and does so for the form and the saddle separately, so it gives the easiest copy of this hop, which needn't be enough for long-range travel. The barrier's slopes hold only while a strain splits the lowest form's orientations by less than kT.", "notes": ["This host's stress is far from linear in a strain of 1%, so its elastic constants, and the volumes and slopes that rest on them, are rough.", "In the search its energy depended noticeably on the supercell's size.", "Another saddle on the path lay within 0.15 eV of this one, and could become the highest under strain.", "Another form lay within 0.15 eV of the lowest, and could fall below it under strain.", "This charge needn't be the stable one at a given Fermi level.", "At a uniaxial strain of +1% in r²SCAN, the lowest form may have changed its form, as its energy is 18 meV higher than the stresses account for.", "The series has no value for the lowest form at a biaxial strain of -2%, since the whole supercell distorted, so the strained host may not be stable around it.", "In r²SCAN even the far atoms around the saddle moved by a mean 0.13 Å, so its dipole probably depends on the supercell.", "At a uniaxial strain of +1% in r²SCAN, the saddle may have changed its form, as its energy is 19 meV higher than the stresses account for.", "The series has no value for the saddle at a biaxial strain of -2%, since the whole supercell distorted, so the strained host may not be stable around it."], "host_crystal": {"space_group": "R-3c", "a_b_c_Å": {"r²SCAN": [5.369, 5.369, 13.111], "HSE06": [5.359, 5.359, 13.07], "PBEsol": [5.354, 5.354, 13.05]}, "volume_per_atom_Å3": {"r²SCAN": 10.91, "HSE06": 10.83, "PBEsol": 10.8}, "bulk_modulus_GPa": {"r²SCAN": 200, "HSE06": 200, "PBEsol": 195}, "elastic_constants_in_r²SCAN_GPa": {"C11": 335, "C12": 164, "C13": 95, "C14": 47, "C24": -47, "C33": 427, "C44": 114, "C56": 47, "C66": 86}, "band_gap_eV": {"r²SCAN": 4.39, "HSE06": 5.46, "PBEsol": 3.94}, "gap_under_pressure_meV_per_GPa": {"r²SCAN": -5.9, "HSE06": -9.1, "PBEsol": -7.3}}, "lowest_form": {"charge": 4, "net_spin_μB": 0, "structure_in_r²SCAN": {"point_group_within_0.1_Å": "2", "in_words": "One Si lies between the sites, with 1 O at 1.58 Å, 4 O at 1.75 to 1.76 Å, 2 Al at 2.39 Å and 1 La at 2.44 Å. The host's other largest moves are La by 0.71 Å, O by 0.56 Å, O by 0.56 Å and O by 0.54 Å.", "nearest_atoms_Å": ["Si 0.00 0.00 0.00", "O -0.79 1.37 0.00", "O 1.63 0.62 0.20", "O -1.35 -1.10 -0.20", "O -0.19 -0.43 1.69", "O 0.47 -0.05 -1.69", "Al 0.89 1.86 -1.20", "Al -2.06 0.16 1.20", "La 1.22 -2.12 0.00"]}, "Bader_charges_and_volumes_in_r²SCAN": "Si +3.26 e and 2.4 Å³; the perfect host's Al +2.60 e and 3.0 Å³; the perfect host's La +2.14 e and 16.6 Å³; the perfect host's O -1.58 e and 11.6 Å³", "elastic_dipole_eV": {"r²SCAN": [28.5, 48.3, 28.2, 0.3, 0.5, -17.1], "HSE06": [27.4, 47.5, 29.2, 0.2, 0.3, -17.4], "PBEsol": [25.1, 44.8, 28.3, 0.0, 0.1, -17.1]}, "relaxation_volume_Å3": {"r²SCAN": 28.1, "HSE06": 27.9, "PBEsol": 26.9}, "relaxation_volume_with_the_Fermi_level_at_the_conduction_band_Å3": {"r²SCAN": 24.3, "HSE06": 22.1, "PBEsol": 22.2}}, "saddle": {"charge": 4, "net_spin_μB": 0, "structure_in_r²SCAN": {"point_group_within_0.1_Å": "1", "in_words": "One Si lies between the sites, with 4 O at 1.62 to 1.71 Å, 1 Al at 2.27 Å and 2 La at 2.71 to 2.74 Å. One O has 1 Si at 1.62 Å, 1 Al at 1.88 Å and 2 La at 2.35 to 2.47 Å, and lies 0.63 Å from a site of O, which in the perfect crystal has 6 neighbours at a mean 2.42 Å. The host's other largest moves are O by 0.88 Å, O by 0.86 Å, Al by 0.67 Å and La by 0.50 Å.", "nearest_atoms_Å": ["O 0.19 0.42 0.67", "Si -0.19 -0.42 -0.67", "O -1.08 -1.17 -1.81", "O 0.87 -1.65 -0.26", "O 0.04 0.95 -1.66", "Al 1.53 -0.69 1.35", "Al -1.62 1.31 -1.01", "La -1.28 0.83 2.45", "La 1.55 2.42 0.15", "La 1.83 -0.80 -2.43", "La -1.46 -2.67 0.26"]}, "Bader_charges_and_volumes_in_r²SCAN": "Si +3.23 e and 2.8 Å³; O -1.61 e and 10.3 Å³", "elastic_dipole_eV": {"r²SCAN": [34.3, 45.2, 48.5, -1.0, -10.0, 0.8], "HSE06": [31.6, 43.9, 51.0, -2.2, -10.1, 0.9], "PBEsol": [29.3, 40.1, 50.7, -2.5, -9.3, 1.7]}, "relaxation_volume_Å3": {"r²SCAN": 34.0, "HSE06": 33.6, "PBEsol": 32.6}, "relaxation_volume_with_the_Fermi_level_at_the_conduction_band_Å3": {"r²SCAN": 30.2, "HSE06": 27.7, "PBEsol": 27.9}}, "hop": {"largest_moves_between_its_ends": "O by (-1.0, 0.4, 0.1) Å", "barrier_eV": {"r²SCAN": 0.96, "HSE06": 1.05, "PBEsol": 1.12}, "migration_dipole_eV": {"r²SCAN": [-4.2, 6.8, 20.3, -1.0, -10.0, 0.8], "HSE06": [-5.9, 6.4, 21.8, -2.2, -10.1, 0.9], "PBEsol": [-5.7, 5.2, 22.4, -2.5, -9.3, 1.7]}, "migration_volume_Å3": {"r²SCAN": 5.9, "HSE06": 5.7, "PBEsol": 5.7}, "slopes_of_the_barrier": {"meV_per_%_of_biaxial_strain": {"(0 0 1)": {"r²SCAN": 64, "HSE06": 93, "PBEsol": 112}}, "meV_per_%_of_strain_under_uniaxial_stress": {"[1 0 0]": {"r²SCAN": 93, "HSE06": 102, "PBEsol": 85}, "[1 1 0]": {"r²SCAN": -92, "HSE06": -88, "PBEsol": -124}, "[0 1 0]": {"r²SCAN": 42, "HSE06": 47, "PBEsol": 81}}}, "classical_rates_with_an_assumed_prefactor_of_1e13_per_s": {"at_400_°C": {"log10_of_hops_per_s": {"r²SCAN": 5.8, "HSE06": 5.2, "PBEsol": 4.6}, "factor_at_1_GPa_of_pressure": {"r²SCAN": 0.53, "HSE06": 0.54, "PBEsol": 0.54}, "range_of_the_methods_in_decades": 1.2}}}, "agreement_of_the_methods": "Each of the defect's volumes and slopes has 3 methods. Of the 9 that aren't close to zero, they agree on every sign, and their range is a median 9% of the largest size.", "series_in_r²SCAN": {"hydrostatic_pressure": {"volume_change_%": [-1.5, 0.0, 1.5], "pressure_GPa": [3.11, 0.0, -2.89], "lowest_form": {"mean_distance_from_Si_to_its_5_nearest_O_Å": [1.719, 1.72, 1.721]}, "saddle": {"mean_distance_from_Si_to_its_4_nearest_O_Å": [1.657, 1.658, 1.659]}, "barrier_eV": [1.075, 0.962, 0.854]}, "biaxial_strain_on_(0 0 1)": {"strain_%": [-2.0, -1.0, 0.0, 1.0, 2.0], "stress_GPa": [-9.87, -4.75, 0.0, 4.41, 8.51], "volume_change_per_unit_strain": 1.56, "lowest_form": {"mean_distance_from_Si_to_its_5_nearest_O_Å": [null, 1.719, 1.72, 1.722, 1.723]}, "saddle": {"mean_distance_from_Si_to_its_4_nearest_O_Å": [null, 1.66, 1.658, 1.657, 1.658]}, "barrier_eV": [null, 0.895, 0.962, 1.022, 1.07]}, "uniaxial_stress_along_[1 0 0]_unless_another_is_named": {"strain_%": [-1.0, 0.0, 1.0], "stress_GPa": [-2.92, 0.0, 3.09], "volume_change_per_unit_strain": 0.35, "lowest_form": {"direction": ["[1 0 0]", null, "[0 1 0]"], "mean_distance_from_Si_to_its_5_nearest_O_Å": [1.718, 1.72, 1.72]}, "saddle": {"direction": ["[1 0 0]", null, "[1 1 0]"], "mean_distance_from_Si_to_its_4_nearest_O_Å": [1.657, 1.658, 1.657]}, "barrier_eV": [1.057, 0.962, 1.174]}}, "run_times": ["r²SCAN relaxation and search for lower states of the perfect supercell, in the DFT code (160 atoms): 339 s on 8 vCPUs (AMD EPYC).", "r²SCAN relaxation and search for lower states, in the DFT code (161 atoms): 287 s on 8 vCPUs (AMD EPYC 9755).", "r²SCAN relaxations and searches for lower states under strain of the perfect supercell, in the DFT code, 5 runs (160 atoms): 477 to 950 s each on 8 vCPUs (AMD EPYC).", "r²SCAN relaxations and searches for lower states under strain, in the DFT code (161 atoms): 2,108 s on 8 vCPUs (AMD EPYC 9755).", "r²SCAN saddle search and search for lower states, in the DFT code (161 atoms): 966 s on 8 vCPUs (AMD EPYC 9755).", "r²SCAN saddle searches and searches for lower states under strain, in the DFT code (161 atoms): 2,206 s on 8 vCPUs (AMD EPYC 9755).", "HSE06 relaxation and search for lower states of the perfect supercell, in the DFT code (160 atoms): 37 s on one H200.", "HSE06 relaxation and search for lower states, in the DFT code (161 atoms): 35 s on one H100.", "HSE06 saddle search and search for lower states, in the DFT code (161 atoms): 44 s on one H100.", "PBEsol relaxation and search for lower states of the perfect supercell, in the DFT code (160 atoms): 165 s on 8 vCPUs (AMD EPYC).", "PBEsol relaxation and search for lower states, in the DFT code (161 atoms): 178 s on 8 vCPUs (AMD EPYC 9755).", "PBEsol saddle search and search for lower states, in the DFT code (161 atoms): 204 s on 8 vCPUs (AMD EPYC 9755)."]}